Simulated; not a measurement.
{"formula": "Ca2MgPt3Ge4", "space_group": "P-4m2", "property": "plasma frequency and Fermi velocity", "method": {"name": "r²SCAN", "program": "The DFT code and BoltzTraP2 26.3.1", "known_error": "In our tests on 28 metals, its plasma frequencies missed the measured ones by 13% in the median and were mostly too high, most of all in the magnets Fe and FeSn, at 1.7 and 2.6 times the measured."}, "notes": ["BoltzTraP2 interpolated the bands from 693 irreducible k-points. The sums over the Fermi surface are at 300 K, without spin–orbit coupling. The plasma frequency is Drude's, unscreened. All electrons are taken to have one mean free path λ, which isn't calculated. Correlations that make electrons heavier are left out."], "structure": {"cell": {"a": 4.251, "c": 10.649}, "sites": [["Ca", "2g", 0, 0.5, 0.2539], ["Mg", "1a", 0, 0, 0], ["Pt", "1b", 0.5, 0.5, 0], ["Pt", "2g", 0, 0.5, 0.6233], ["Ge", "1c", 0.5, 0.5, 0.5], ["Ge", "1d", 0, 0, 0.5], ["Ge", "2g", 0, 0.5, 0.8546]], "relaxed_in": "r²SCAN", "starting_structure": "a calculated one from the Alexandria database"}, "values": {"plasma_frequency_eV": 5.05, "rms_fermi_velocity_1e5_m_per_s": 6.46, "resistivity_times_mean_free_path_1e-16_ohm_m2": 13.1, "lowest_plasma_frequency_eV": 4.33, "highest_plasma_frequency_eV": 5.37, "resistivity_times_mean_free_path_along_best_axis_1e-16_ohm_m2": 11.6, "resistivity_times_mean_free_path_along_worst_axis_1e-16_ohm_m2": 17.5}, "ground_state": {"method": "r²SCAN", "program": "dft", "energy_above_hull_meV_per_atom": 52, "magnetic_order": "none"}, "notes_on_the_results": {"notes": ["The plasma frequency is 5.37 eV in the ab plane and 4.33 along c, with a root mean square of 5.05. On their own k-mesh, these sums have 0.45 states per eV and atom at the Fermi level.", "The resistivity times λ is 11.6 × 10⁻¹⁶ Ω m² in the ab plane and 17.5 along c, with a harmonic mean of 13.1."]}, "run_times": {"this_property": ["r²SCAN single point with band energies (10 atoms, 256 k-points, bands at 50 k-points): 32 s on 4 vCPUs (AMD EPYC).", "r²SCAN single point with band energies, 6 runs (10 atoms, 256 k-points): from 11 s (bands at 115 k-points) to 39 s (bands at 320 k-points) on 16 vCPUs (AMD EPYC), summing to 2.8 min.", "BoltzTraP2, band interpolation and Boltzmann transport, 4 runs (10 atoms, 7 bands): from 6 s (50 irreducible k-points) to 9 s (693 irreducible k-points) on 4 vCPUs (AMD EPYC), summing to 28 s.", "Together these used 48 vCPU-minutes."]}}